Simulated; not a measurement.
{"series": "dissociative adsorption, as the crystal changes (reaction: SiH₂Cl₂(g) → SiH₂Cl* + Cl*; face: (001)-2×1; cover of the other sites: none; site: whichever two nearby dimer atoms give the lowest path; strain: strained by −3.0% in its plane)", "what_changes": "the crystal", "about": "These values are gathered from the members' own records, and the series may have further members that aren't given here. A pair of members is compared in the methods that have both. The methods disagree on it if two put it in opposite orders, each by more than any stated margin, and it's otherwise too close to tell if one is within that margin. Signs are counted likewise. A percentage is null where the mean size is within the margin. Agreement between methods doesn't show that they're right.", "quantities": [{"quantity": "the adsorption energy, in eV", "methods_and_checks": ["Plane-wave PAW DFT on slabs in the DFT code, with no zero-point terms. A learned potential proposed the structures, r²SCAN+rVV10 converged them, and any other method is a single point on those. This sort of step missed our check against measurements. Against 3 measured activation energies of hydrides' and HCl's sticking on Si(001) and Ge(001), with zero-point terms added and the lowest of our mechanisms for each, r²SCAN+rVV10 was off by 0.33 eV on average (98% of their mean size), and too low in each. On the same structures the error was 0.26 eV (77%) in HSE06-D3(BJ), 0.21 eV (62%) in rev-vdW-DF2, 0.19 eV (57%) in RPBE. An apparent activation energy of sticking is only a rough measure of the saddle's energy from the gas. RPBE has no dispersion term, so can put a state that dispersion binds, as it does a large adsorbed molecule, far too high. The methods' agreement is therefore also counted without it."], "members": [{"member": "Ge, at whichever two nearby dimer atoms give the lowest path (bare Ge and bare Ge)", "r²SCAN+rVV10": -0.47, "HSE06-D3(BJ)": -0.65, "rev-vdW-DF2": -0.37, "RPBE": 0.38}, {"member": "Si, at whichever two nearby dimer atoms give the lowest path (bare Si and bare Si)", "r²SCAN+rVV10": -0.46, "HSE06-D3(BJ)": -0.62, "rev-vdW-DF2": -0.43, "RPBE": 0.11}], "agreement": {"margin": 0.03, "all methods but RPBE": {"on_each_member's_sign": {"agree": 2, "disagree": 0}, "on_each_pair's_order": {"agree": 0, "disagree": 0, "too_close_to_tell": 1}}, "all methods": {"on_each_member's_sign": {"agree": 0, "disagree": 2}, "on_each_pair's_order": {"agree": 0, "disagree": 0, "too_close_to_tell": 1}}, "HSE06-D3(BJ) against r²SCAN+rVV10": {"on_each_member's_sign": {"agree": 2, "disagree": 0}, "on_each_pair's_order": {"agree": 0, "disagree": 0, "too_close_to_tell": 1}, "mean_difference": -0.17, "mean_absolute_difference_as_percent_of_the_mean_size": 36.6, "mean_absolute_difference_in_changes_between_members_as_percent_of_their_mean_size": null}, "rev-vdW-DF2 against r²SCAN+rVV10": {"on_each_member's_sign": {"agree": 2, "disagree": 0}, "on_each_pair's_order": {"agree": 0, "disagree": 0, "too_close_to_tell": 1}, "mean_difference": 0.065, "mean_absolute_difference_as_percent_of_the_mean_size": 14.0, "mean_absolute_difference_in_changes_between_members_as_percent_of_their_mean_size": null}, "RPBE against r²SCAN+rVV10": {"on_each_member's_sign": {"agree": 0, "disagree": 2}, "on_each_pair's_order": {"agree": 0, "disagree": 0, "too_close_to_tell": 1}, "mean_difference": 0.71, "mean_absolute_difference_as_percent_of_the_mean_size": 152.7, "mean_absolute_difference_in_changes_between_members_as_percent_of_their_mean_size": null}}}, {"quantity": "the reaction energy, in eV", "methods_and_checks": ["Plane-wave PAW DFT on slabs in the DFT code, with no zero-point terms. A learned potential proposed the structures, r²SCAN+rVV10 converged them, and any other method is a single point on those. This sort of step missed our check against measurements. Against 3 measured activation energies of hydrides' and HCl's sticking on Si(001) and Ge(001), with zero-point terms added and the lowest of our mechanisms for each, r²SCAN+rVV10 was off by 0.33 eV on average (98% of their mean size), and too low in each. On the same structures the error was 0.26 eV (77%) in HSE06-D3(BJ), 0.21 eV (62%) in rev-vdW-DF2, 0.19 eV (57%) in RPBE. An apparent activation energy of sticking is only a rough measure of the saddle's energy from the gas. RPBE has no dispersion term, so can put a state that dispersion binds, as it does a large adsorbed molecule, far too high. The methods' agreement is therefore also counted without it."], "members": [{"member": "Ge, at whichever two nearby dimer atoms give the lowest path (bare Ge and bare Ge)", "r²SCAN+rVV10": -1.52, "HSE06-D3(BJ)": -1.7, "rev-vdW-DF2": -1.22, "RPBE": -0.59}, {"member": "Si, at whichever two nearby dimer atoms give the lowest path (bare Si and bare Si)", "r²SCAN+rVV10": -2.28, "HSE06-D3(BJ)": -2.48, "rev-vdW-DF2": -2.13, "RPBE": -1.43}], "agreement": {"margin": 0.03, "all methods but RPBE": {"on_each_member's_sign": {"agree": 2, "disagree": 0}, "on_each_pair's_order": {"agree": 1, "disagree": 0}}, "all methods": {"on_each_member's_sign": {"agree": 2, "disagree": 0}, "on_each_pair's_order": {"agree": 1, "disagree": 0}}, "HSE06-D3(BJ) against r²SCAN+rVV10": {"on_each_member's_sign": {"agree": 2, "disagree": 0}, "on_each_pair's_order": {"agree": 1, "disagree": 0}, "mean_difference": -0.19, "mean_absolute_difference_as_percent_of_the_mean_size": 10.0, "mean_absolute_difference_in_changes_between_members_as_percent_of_their_mean_size": 2.6}, "rev-vdW-DF2 against r²SCAN+rVV10": {"on_each_member's_sign": {"agree": 2, "disagree": 0}, "on_each_pair's_order": {"agree": 1, "disagree": 0}, "mean_difference": 0.225, "mean_absolute_difference_as_percent_of_the_mean_size": 11.8, "mean_absolute_difference_in_changes_between_members_as_percent_of_their_mean_size": 19.7}, "RPBE against r²SCAN+rVV10": {"on_each_member's_sign": {"agree": 2, "disagree": 0}, "on_each_pair's_order": {"agree": 1, "disagree": 0}, "mean_difference": 0.89, "mean_absolute_difference_as_percent_of_the_mean_size": 46.8, "mean_absolute_difference_in_changes_between_members_as_percent_of_their_mean_size": 10.5}}}]}